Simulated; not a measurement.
{"formula": "BaTiV2O8", "space_group": "C2/m", "property": "Seebeck coefficient against doping and temperature", "of": {"carriers": "holes"}, "method": {"name": "Boltzmann equation at a constant relaxation time, on r²SCAN's bands with spin–orbit coupling", "program": "The DFT code and BoltzTraP2 26.3.1", "known_error": "In our only tests with gaps over 1 eV in r²SCAN, on three oxides and TiCoSb, whose gaps reach 2.2 eV, it fell short of all 14 measured coefficients, typically by a third."}, "notes": ["BoltzTraP2 interpolated the bands from 141 k-points that symmetry leaves distinct, and misses further points near the edges by about 1 meV.", "Each mass is that of one parabolic band with as many holes and the same conductivity or Seebeck coefficient.", "The values without an axis are for grains of all orientations side by side. In so low a symmetry the axes are the conductivity's principal ones, which are found anew at each doping and temperature.", "While one sign of carrier conducts, the coefficient depends on how the relaxation time changes with energy, and not on its length. The second set of values has scattering in proportion to the density of states, which in doped crystals missed measurements by more, nearly always falling short, and sometimes had the wrong sign.", "Doping only moves the Fermi level in the static crystal's bands, which is crude at 10²¹ per cm³. Phonon drag and polarons are left out, and whether the crystal can be so doped or so heated isn't calculated.", "The remaining notes are on the crystal's structure and ground state.", "In our tests on thirteen oxides of pentavalent V, the gap in r²SCAN was from 13% narrower than the measured one to 30% wider, and more often wider."], "caution": "Some of these results are doubtful; see the notes after them.", "structure": {"cell": {"a": 8.729, "b": 5.576, "c": 7.579, "beta": 93.56}, "sites": [["Ba", "2a", 0, 0, 0], ["Ti", "2c", 0, 0, 0.5], ["V", "4i", 0.369, 0, 0.7093], ["O", "4i", 0.2172, 0, 0.5583], ["O", "4i", 0.3131, 0, 0.9141], ["O", "8j", 0.0224, 0.2419, 0.3158]], "relaxed_in": "r²SCAN", "starting_structure": "a guess, made by putting other elements into another crystal's structure, and relaxing or resizing it with learned potentials"}, "values": {"net_doping_per_cm3": [1e+18, 1e+19, 1e+20, 1e+21], "seebeck_coefficient_microvolt_per_K": {"300 K": [669, 471, 275, 94], "600 K": [741, 542, 345, 153], "900 K": [787, 588, 390, 197]}, "seebeck_coefficient_with_scattering_by_density_of_states_microvolt_per_K": {"300 K": [633, 435, 242, 77], "600 K": [705, 507, 309, 115], "900 K": [744, 545, 347, 149]}, "seebeck_coefficient_by_axis_microvolt_per_K": {"best conducting": {"300 K": [673, 475, 278, 92], "600 K": [735, 537, 339, 143], "900 K": [774, 576, 377, 181]}, "second": {"300 K": [660, 462, 268, 104], "600 K": [753, 555, 358, 171], "900 K": [803, 604, 407, 214]}, "third": {"300 K": [662, 464, 264, 77], "600 K": [752, 554, 358, 190], "900 K": [833, 635, 438, 255]}}, "conductivity_over_relaxation_time_1e18_per_ohm_m_s": {"300 K": [0.0096, 0.096, 0.94, 8.2], "600 K": [0.0077, 0.077, 0.76, 6.7], "900 K": [0.0059, 0.059, 0.58, 5.2]}, "conductivity_over_relaxation_time_by_axis_1e18_per_ohm_m_s": {"best conducting": {"300 K": [0.02, 0.2, 2.0, 18], "600 K": [0.016, 0.16, 1.6, 14], "900 K": [0.012, 0.12, 1.1, 10]}, "second": {"300 K": [0.0066, 0.066, 0.64, 5.5], "600 K": [0.0054, 0.054, 0.54, 5.0], "900 K": [0.0044, 0.044, 0.44, 4.1]}, "third": {"300 K": [0.0023, 0.023, 0.23, 1.6], "600 K": [0.0018, 0.018, 0.18, 1.6], "900 K": [0.0016, 0.016, 0.16, 1.5]}}, "fermi_level_below_the_valence_band_top_eV": {"300 K": [-0.14, -0.08, -0.02, 0.07], "600 K": [-0.34, -0.22, -0.1, 0.04], "900 K": [-0.56, -0.38, -0.2, -0.01]}, "conductivity_mass_in_electron_masses": {"300 K": [2.9, 2.9, 3.0, 3.4], "600 K": [3.7, 3.7, 3.7, 4.2], "900 K": [4.8, 4.8, 4.9, 5.4]}, "seebeck_mass_in_electron_masses": {"300 K": [3.9, 3.9, 3.9, 3.3], "600 K": [3.4, 3.4, 3.4, 3.2], "900 K": [3.2, 3.2, 3.2, 3.1]}, "highest_power_factor_over_relaxation_time_1e10_W_per_m_K2_s": {"300 K": 9.4, "600 K": 16, "900 K": 20}, "doping_at_that_power_factor_per_cm3": {"300 K": 4e+20, "600 K": 7e+20, "900 K": 1e+21}, "seebeck_coefficient_at_that_power_factor_microvolt_per_K": {"300 K": 165, "600 K": 178, "900 K": 197}, "gap_of_these_bands_eV": 2.77}, "ground_state": {"method": "r²SCAN", "program": "dft", "energy_above_hull_meV_per_atom": 0, "magnetic_order": "none"}, "notes_on_the_results": {"notes": ["The bands have a gap of 2.77 eV, against a gap of 2.77 eV without spin–orbit coupling.", "Within 0.3 eV of their top, the valence bands have maxima at the zone-boundary point k = (0, 0, 0.5) (one valley) and at Γ (one valley, 0.19 eV lower). Here k is in the reciprocal axes of the conventional cell. Valleys with a barrier of under 15 meV between them count as one.", "The highest power factor is sought among the dopings of 10¹⁷ to 10²¹ per cm³ that give the coefficient the carriers' own sign, and leave the Fermi level within 0.5 eV of the gap. At 900 K it is still rising at one of those limits."]}, "run_times": {"this_property": ["r²SCAN+SOC single point with band energies, 2 runs (12 atoms, 48 k-points): 17 s (bands at 60 k-points) and 37 s (bands at 105 k-points) on 16 vCPUs (Intel Xeon).", "BoltzTraP2, band interpolation and Boltzmann transport (12 atoms, 12 bands, 141 irreducible k-points): 6 s on 4 vCPUs (AMD EPYC).", "BoltzTraP2, band interpolation and search for valleys (12 atoms, 12 bands, 141 irreducible k-points): 3 s on 4 vCPUs (AMD EPYC).", "Together these used 15 vCPU-minutes."]}}